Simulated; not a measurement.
{"formula": "LiFeO2", "space_group": "R-3m", "property": "altermagnetism and spin splitting", "method": {"name": "r²SCAN+U (U = 2.5 eV on Fe)", "program": "dft", "known_error": "Its classing of a given order agreed with a second analysis for all 137 antiferromagnets in our tests, so it is as sure as the calculated order and structure."}, "notes": ["The remaining notes are on the crystal's structure and ground state.", "A real form can lie above another if it is made at high pressure or temperature. DFT can also misrank two forms, as r²SCAN puts rutile above anatase, and hcp Co above bcc.", "In our tests on oxides, the gap in r²SCAN with a U missed measured ones by 0.5 eV on average, and was about as often too wide as too narrow.", "r²SCAN+U can choose the wrong magnetic order, or give one to a crystal that really has none."], "caution": "The crystal's structure or ground state is in some doubt; see the notes after the results.", "values": {"is_altermagnet": false, "largest_spin_moment_within_a_sphere_μB": 4.0}, "measured": ["Measured on LiFeO2 (tetragonal, I41/amd): ordered moment 4.5 μB (for Fe, 77 K)."], "structure": {"cell": {"a": 2.956, "c": 14.511}, "sites": [["Li", "3a", 0, 0, 0], ["Fe", "3b", 0, 0, 0.5], ["O", "6c", 0, 0, 0.2435]], "relaxed_in": "r²SCAN+U (U = 2.5 eV on Fe)", "starting_structure": "a calculated one from the Materials Project"}, "ground_state": {"method": "r²SCAN+U", "program": "dft", "energy_above_hull_meV_per_atom": 27, "magnetic_order": "antiferromagnetic"}, "notes_on_the_results": {"notes": ["In the calculated order, spins are parallel out to 2.96 Å, and opposed in half of the Fe–Fe pairs at 5.12 Å and in half at 5.92 Å. The real crystal's pattern can be another.", "It isn't an altermagnet, since a translation takes one spin's atoms to the other's, which makes the two spins' bands the same at every k-point. None of the orders that were searched is one.", "The remaining notes are on the crystal's structure and ground state.", "The crystal lies 27 meV per atom above another structure of this formula, one from the Materials Project in space group I4_1/amd."]}}